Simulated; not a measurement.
{"formula": "Ta2V3B2", "space_group": "C2/m", "property": "orbital make-up of the electronic states", "method": {"name": "r²SCAN, with Löwdin's projections of the states", "program": "our DFT code", "known_error": "In our tests on 61 crystals, our DFT code and VASP agreed within 0.05 eV on a centre and 1 point on a share nine times in ten, but another choice of orbitals often changes a share by 10 to 60% of itself, and typically moves a centre by 0.1 eV, or by 0.3 for an early metal's d and 0.7 for a metal's p."}, "notes": ["Our DFT code projects the states on free atoms' orbitals, made orthogonal by Löwdin's method, and our own script averages over energy, so counts and shares are approximate.", "A shell's centre is the mean energy of the middle 80% of its filled states, over all its element's atoms, and its marks are the means around their 10% and 90% points. Its count includes its share of the bonds, so a formally empty shell has one too.", "Energies are from the Fermi level, and states are counted down to −17 eV. A shell may have gaps between its marks, so its centre is a mean and needn't be a level. Weight in a distant band can pull a mark far out, and the centre too.", "Densities of states are of both spins, and are converged to about 5%, except beside narrow peaks and in dips. Those at the Fermi level are averaged over about 0.1 eV, so beside a steep edge they take in its tail.", "The rest of the states lies in shells that aren't named, such as most elements' outer s, or in no orbital, as between the atoms. Most metals' empty p shells aren't projected on, so their neighbours' counts and shares take in part of that weight.", "These states are calculated without spin–orbit coupling, which would split Ta 5d."], "structure": {"cell": {"a": 8.966, "b": 3.175, "c": 6.049, "beta": 97.43}, "sites": [["Ta", "4i", 0.3649, 0, 0.6408], ["V", "2a", 0, 0, 0], ["V", "4i", 0.3238, 0, 0.1431], ["B", "4i", 0.0688, 0, 0.6291]], "relaxed_in": "r²SCAN", "starting_structure": "a calculated one from the Alexandria database"}, "values": {"filled_shells": {"Ta 5d": {"electrons_per_atom": 3.9, "centre_eV": -2.46, "lower_mark_eV": -6.1, "upper_mark_eV": -0.6}, "V 3d": {"electrons_per_atom": 3.9, "centre_eV": -1.55, "lower_mark_eV": -3.6, "upper_mark_eV": -0.3}, "B 2p": {"electrons_per_atom": 2.7, "centre_eV": -3.58, "lower_mark_eV": -6.8, "upper_mark_eV": -1.2}}, "states_at_the_fermi_level_per_eV_per_atom": 0.65, "mean_states_per_eV_per_atom_in_ranges_from_the_fermi_level": {"−1.5 to 0 eV": 0.99, "−0.3 to 0 eV": 0.8, "0 to 0.3 eV": 0.63, "0 to 1.5 eV": 0.48}, "shares_at_the_fermi_level_percent": {"V 3d": 63, "Ta 5d": 25, "B 2p": 4, "the rest": 8}, "states_at_the_fermi_level_per_eV_per_atom_of_its_element": {"Ta 5d": 0.57, "V 3d": 0.97, "B 2p": 0.09}}, "ground_state": {"method": "r²SCAN", "program": "our DFT code", "energy_above_hull_meV_per_atom": 78, "magnetic_order": "none"}, "notes_on_the_results": {"notes": ["Within 1.5 eV of the Fermi level the density of states, per eV and atom and averaged over about 0.1 eV, is highest (1.42) at −1.25 eV. Within 1.5 eV of the Fermi level it is lowest (0.31) at +0.65 eV."]}, "run_times": {"this_property": ["Our DFT code, r²SCAN single point with density of states (7 atoms, 864 k-points, 5,324-point k-mesh for the density of states): 24 s on 16 vCPUs (AMD EPYC)."]}}